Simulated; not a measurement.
{"material": "rutile TiO₂ with 2 In for Ti and 2 interstitial Li in 8 formula units, in the lowest arrangement found, stress-free", "wanted": "its permittivity, soft modes and gap, as a capacitor's dielectric", "series": ["rutile TiO₂ with 2 M for Ti and 2 interstitial Li in 8 formula units, in the lowest arrangement found, stress-free: M changes", "rutile TiO₂ with 2 In for Ti in 8 formula units, made neutral, in the lowest arrangement found, stress-free: what makes it neutral changes", "rutile TiO₂ with n times 1 In for Ti and 1 interstitial Li, in the lowest arrangement found, stress-free: the share changes"], "method": "Plane-wave PAW DFT in VASP 6.6.1 (a patched build, r10), at 0 K and without spin, in a neutral periodic cell, Ti₆In₂Li₂O₁₆. It has a cutoff of 600 eV, mostly the GW potentials, a correction for Pulay stress, and 16 k-points, moved a quarter of a step off Γ. The learned potential PET-MAD relaxed all 82 distinct arrangements of the added and missing atoms. It then searched for distortions from 222 shaken starts, and PBEsol relaxed its lowest minimum. The arrangements had two searches, of which the second and longer favoured symmetric ones, and replaced the first only if PBEsol put it 3 meV per formula unit lower. As the cell repeats, its added In and Li atoms form an endless network of sites under 4.7 Å apart. Each functional relaxed the atoms and the lattice itself, and went on downhill wherever a vibration at Γ was unstable, alone or with a strain, whose stiffness was taken from the learned potential. So only distortions with this cell's period were tried. Force constants are by central differences: along all 75 directions in PBEsol, and along the soft and polar ones (12 in r²SCAN+rVV10 and 11 in the LDA) in the others, with PBEsol's between the rest. Optical permittivities and Born charges are by perturbation theory, which VASP doesn't have for meta-GGAs. So each permittivity that is labelled r²SCAN+rVV10 has that functional's structure and forces, but PBEsol's optical part and Born charges on that structure. For fields of 1 MV/cm, the atoms are relaxed at fixed strain under the field's forces on their zero-field Born charges, with the symmetry that the field leaves. Gaps are on a finer mesh through Γ. A hybrid's is for the r²SCAN+rVV10 structure, as PBEsol's gap there plus the hybrid's change from it on a coarse mesh. The dielectric-dependent hybrid is PBE0 with its share of exact exchange set to 1 over PBEsol's mean optical permittivity there.", "definitions": "Permittivities are relative and at fixed strain, for one domain with classical ions at 0 K, and have no part from moving walls, hopping defects or carriers. a, b and c are the conventional axes of the ideal rutile structure, as this cell deforms them. Where it shears them, values along a, b and c are along the three perpendicular directions that lie nearest to them. A mean is a third of the trace. A numerical range is for every force constant being 0.1 eV/Å² stiffer or softer, and a permittivity is given as over a value where a direction that carries a dipole is too flat to resolve. The permittivity between two fields is the change in electric displacement over the change in field, each applied to the relaxed cell. An axis's soft mode is the lowest transverse vibration that gives at least a tenth of the ions' permittivity along it, or else the one that gives most. Where several give about a tenth, a slight change in the forces can change which that is. A negative frequency is an imaginary one. A polar distortion is one that allows a polarisation which the ions on their ideal sites wouldn't, and may be only a dopant's off-centring. Shifts are from the nearest ideal sites, less the anions' mean shift. Their polarisation has no part from the electrons, and includes that of the atoms that move around a dopant or vacancy, which isn't ferroelectricity. Space groups hold within 0.012 Å, and coordinations are Hoppe's effective ones. A cell's framework is the bonds of the cations on Ti's sites, up to 1.3 times each one's mean length. The cell counts as its phase while it keeps most of the ideal framework's bonds, gains few others, and keeps roughly its shape, so it may be tilted, distorted, or rebuilt around a dopant.", "known_errors": ["Against measurements, where the first method is judged by marks that were set beforehand. In these checks alone, a cell with any polar distortion counts as having a 1/ε of 0, since none of the measured crystals is ferroelectric.", "1/ε of rutile, anatase, SnO₂ and GeO₂ at room temperature, in r²SCAN+rVV10, PBEsol and the LDA: 7 values are off by a mean 27%, 31% and 21%, or with signs −23%, −31% and −19% (mark 20%). That misses.", "1/ε of rutile, titanates and BaZrO₃ under 50 K, in r²SCAN+rVV10, PBEsol and the LDA: 6 values are off by a mean 32%, 49% and 31%, or with signs −27%, −49% and −2.7% (mark 20%). That misses.", "1/ε between undoped oxides or their axes, in r²SCAN+rVV10, PBEsol and the LDA: 20 changes are off by 23%, 24% and 26% of their mean size (mark 50%); the sign is right in 20, 20 and 20 of 20 (mark 80%). That passes. Scored again afterwards, with each polar cell's own permittivity: 20 changes are off by 24%, 26% and 26% of their mean size; the sign is right in 20, 19 and 20 of 20.", "1/ε with doping or alloying, in rutile, perovskites and MgO, where Al in rutile has only a sign, in r²SCAN+rVV10, PBEsol and the LDA: 7 changes are off by 132%, 122% and 136% of their mean size (mark 50%); the sign is right in 8, 5 and 7 of 10 (mark 80%). That misses. Scored again afterwards, with each polar cell's own permittivity: 7 changes are off by 62%, 72% and 63% of their mean size; the sign is right in 8, 6 and 7 of 10.", "SrTiO₃'s permittivity between ±1 MV/cm at room temperature, from a fit that is probably extrapolated, and which of two directions in rutile a field lowers more, in r²SCAN+rVV10, PBEsol and the LDA: 1 value is off by 39%, 54% and 17%, or with signs 39%, 54% and 17% (mark 30%); the sign is right in 1, 1 and 1 of 1 (mark 100%). That misses.", "Undoped oxides' soft modes at room temperature, in r²SCAN+rVV10, PBEsol and the LDA: 11 values are off by a mean 17%, 27% and 15%, or with signs −14%, −27% and −9% (mark 15%). That misses.", "Undoped oxides' lattice constants at room temperature, in r²SCAN+rVV10, PBEsol and the LDA: 12 values are off by a mean 0.2%, 0.3% and 1.2%, or with signs −0.2%, −0.3% and −1.2% (mark 0.5%). That passes.", "Undoped oxides' optical permittivity, which for the first method is PBEsol's on its structure, in r²SCAN+rVV10, PBEsol and the LDA: 7 values are off by a mean 15%, 16% and 15%, or with signs 15%, 16% and 15% (mark 10%). That misses.", "Undoped oxides' gaps, mostly optical ones, in HSE06, the dielectric-dependent hybrid, r²SCAN+rVV10, PBEsol and the LDA: 18 values are off by a mean 8%, 6%, 29%, 42% and 40%, or with signs −2.6%, 3.0%, −29%, −42% and −40% (mark 10%); 11 changes are off by 38%, 20%, 38%, 48% and 43% of their mean size (mark 50%); the sign is right in 10, 11, 10, 9 and 10 of 11 (mark 80%). That passes.", "Undoped rutile TiO₂ is much too soft here. Its permittivity in r²SCAN+rVV10 is about 270 along a and 440 along c, against a measured 90 and 167 at room temperature, and 115 and 251 at 4 K (Samara and Peercy). So it probably turns polar too readily with strain or dopants. In PBEsol even the stress-free crystal distorts, by its vibration at (½, ½, ¼), which the real one doesn't.", "A ferroelectric cell's permittivity is that of one frozen domain. So a dopant or strain that makes it more polar can lower it here, and yet raise it at room temperature, by bringing the Curie point nearer. No such permittivity has a check against measurements.", "A finer k-mesh moved a soft mode's force constant by up to 0.1 eV/Å² in rutile, anatase and SrTiO₃, which is about 3% of a permittivity of 100, and 30% of one of 1,000. Equivalent axes can differ by as much. Four cases were repeated whole on finer meshes, which moved their gaps by under 1%.", "In the first 63 repeats in Quantum ESPRESSO, with other potentials, PBEsol's 1/ε differed by a median 3%. Soft crystals differed more: KTaO₃'s permittivity was about 330 here and 2,500 there, and BaO's 109 and 75.", "A doped cell is one arrangement, and not an average over them. So the arrangement, and the cell's shape, can decide the sign of a change, and of a trend with the share.", "The learned potential slightly favours polar forms. Of the first 135 cells that were searched again from another seed, two ended lower, by 1 and 4 meV per formula unit. "], "doubts": ["Some of these results are doubtful; see the notes after them."], "static_permittivity_along_a_b_c": {"r²SCAN+rVV10": [42.8, 38.6, 80.4], "PBEsol": [45.7, 43.1, 96.9], "LDA": [41.2, 38.0, 72.2]}, "mean_static_permittivity": {"r²SCAN+rVV10": 53.9, "PBEsol": 61.9, "LDA": 50.5}, "principal_static_permittivities": {"r²SCAN+rVV10": [19.4, 62.0, 80.4], "PBEsol": [21.9, 66.9, 96.9], "LDA": [19.7, 59.5, 72.2]}, "optical_permittivity_along_a_b_c": {"PBEsol on the r²SCAN+rVV10 structure": [5.72, 5.59, 6.53], "PBEsol": [5.62, 5.53, 6.53], "LDA": [5.76, 5.65, 6.6]}, "along c (the most polarisable axis in PBEsol)": {"static_permittivity's_numerical_range": {"r²SCAN+rVV10": [74.5, 89.0], "PBEsol": [86.3, 119], "LDA": [67.8, 79.2]}, "permittivity_between_fields_of_±1_MV_per_cm": {"r²SCAN+rVV10": 81.4, "PBEsol": 97.2, "LDA": 71.9}, "polarisation_gained_in_each_field_uC_per_cm2": {"r²SCAN+rVV10": [6.43, 7.81], "PBEsol": [7.76, 9.27], "LDA": [6.14, 6.41]}, "energy_stored_in_each_field_J_per_cm3": {"r²SCAN+rVV10": [3.12, 4.01], "PBEsol": [3.75, 4.76], "LDA": [3.04, 3.22]}}, "soft_mode_along_a_b_c_per_cm": {"r²SCAN+rVV10": [198, 198, 73], "PBEsol": [112, 128, 59], "LDA": [198, 198, 69]}, "its_share_of_the_ions'_permittivity": {"r²SCAN+rVV10": [0.44, 0.28, 0.18], "PBEsol": [0.11, 0.11, 0.23], "LDA": [0.26, 0.13, 0.13]}, "the_cell's_lowest_and_highest_optical_vibration_per_cm": {"PBEsol": [59, 820]}, "gap_eV": {"r²SCAN+rVV10": 2.86, "PBEsol": 2.44, "LDA": 2.38, "HSE06": 4.09, "dielectric-dependent hybrid": 4.03}, "dielectric-dependent_hybrid's_share_of_exact_exchange": 0.168, "space_group": {"r²SCAN+rVV10": "C2, with a polar distortion", "PBEsol": "C2, with a polar distortion", "LDA": "C2, with a polar distortion"}, "a_b_c_A": {"r²SCAN+rVV10": [4.843, 4.779, 3.007], "PBEsol": [4.864, 4.821, 2.995], "LDA": [4.8, 4.749, 2.974]}, "angles_deg": {"r²SCAN+rVV10": [90.0, 90.0, 86.6], "PBEsol": [90.0, 90.0, 86.2], "LDA": [90.0, 90.0, 87.0]}, "volume_per_formula_unit_A3": {"r²SCAN+rVV10": 34.74, "PBEsol": 35.04, "LDA": 33.84}, "mean_polar_shift_of_Ti_along_a_b_c_A": {"r²SCAN+rVV10": [0.0, 0.0, 0.028], "PBEsol": [0.0, 0.0, 0.017], "LDA": [0.0, 0.0, 0.012]}, "polarisation_of_the_ions'_shifts_by_formal_charges_uC_per_cm2": {"r²SCAN+rVV10": 8.8, "PBEsol": 6.2, "LDA": 5.8}, "saddles_that_it_left": {"PBEsol": ["Ima2, with a vibration of 45i per cm, for a gain of 1.09 meV per formula unit"]}, "what_explains_them_in_r²SCAN+rVV10": {"by_element": {"Ti": {"mean_bond_A": 1.936, "shortest_bond_A": 1.773, "coordination": 5.4, "largest_shift_A": 0.4, "mean_PBEsol_born_charge_along_a_b_c_e": [5.45, 5.19, 6.49]}, "In": {"mean_bond_A": 2.159, "shortest_bond_A": 2.114, "coordination": 5.9, "largest_shift_A": 0.07, "mean_PBEsol_born_charge_along_a_b_c_e": [3.65, 3.69, 3.89]}, "O": {"largest_shift_A": 0.21, "mean_PBEsol_born_charge_along_a_b_c_e": [-2.64, -2.54, -3.03]}, "Li": {"mean_bond_A": 1.892, "shortest_bond_A": 1.8, "coordination": 4.2, "largest_shift_A": 0.73, "mean_PBEsol_born_charge_along_a_b_c_e": [1.12, 1.11, 0.87]}}, "framework's_bonds": {"ideal": 48, "lost": 2, "new": 0}, "valence_edge": {"over_the_mean_potential_at_the_oxygen_cores_eV": 122.37, "elements'_shares": {"O": 0.98}}, "conduction_edge": {"over_the_mean_potential_at_the_oxygen_cores_eV": 125.22, "elements'_shares": {"Ti": 0.81, "In": 0.1, "O": 0.08}}}, "changes": {"from": "rutile TiO₂, stress-free", "1000 over the mean static permittivity": {"r²SCAN+rVV10": 15.4, "PBEsol": 14.1, "LDA": 15.7, "methods_agree_on_the_sign": "yes"}, "the permittivity between fields of ±1 MV/cm along the most polarisable axis": {"r²SCAN+rVV10": -222.6, "PBEsol": -317.8, "LDA": -200.1, "methods_agree_on_the_sign": "yes"}, "the gap, in eV": {"r²SCAN+rVV10": 0.65, "PBEsol": 0.57, "LDA": 0.54, "HSE06": 0.69, "dielectric-dependent hybrid": 1.03, "methods_agree_on_the_sign": "yes"}}, "r²SCAN+rVV10_structure": {"cell_A": [[4.984, 4.917, 0.0], [4.699, -4.637, 0.0], [-4.841, -0.14, -6.013]], "fractional_positions": {"Ti": "0.3755 0.8574 0.7396; 0.1434 0.6248 0.2545; 0.8640 0.3822 0.7396; 0.6111 0.1297 0.2545; 0.9486 0.0119 0.0106; 0.5621 0.4988 0.0106", "In": "0.2446 0.2481 0.5054; 0.7608 0.7573 0.5054", "O": "0.3947 0.1868 0.7806; 0.3779 0.5920 0.7819; 0.0818 0.7667 0.5120; 0.4379 0.7407 0.5028; 0.1038 0.3206 0.2355; 0.1273 0.9093 0.2261; 0.1791 0.4907 0.0048; 0.8860 0.0938 0.7806; 0.9040 0.6899 0.7819; 0.5650 0.2621 0.5028; 0.9302 0.2453 0.5120; 0.6317 0.4149 0.2355; 0.3258 0.0141 0.0048; 0.6939 0.9944 0.0066; 0.5988 0.8169 0.2261; 0.8127 0.5122 0.0066", "Li": "0.1922 0.1922 0.8843; 0.2472 0.7472 0.9944"}}, "notes_on_the_results": {"doubts": ["In r²SCAN+rVV10, PBEsol and the LDA the cell is polar, so its permittivity may be a frozen ferroelectric's, and far from that at room temperature."]}, "run_times": ["a search with the learned potential PET-MAD, 2 runs (26 atoms): 164 to 192 s each on 16 vCPUs (AMD EPYC).", "a search with the learned potential PET-MAD, 2 runs (26 atoms): 175 to 251 s each on 32 vCPUs (AMD EPYC, Intel Xeon).", "PBEsol relaxation in VASP, 10 runs (26 atoms): 109 to 898 s each on 16 vCPUs (AMD EPYC, Intel Xeon).", "PBEsol forces on displaced atoms in VASP, 20 runs (26 atoms): 781 to 1,606 s each on 16 vCPUs (AMD EPYC, Intel Xeon).", "r²SCAN+rVV10 relaxation in VASP, 3 runs (26 atoms): 892 to 1,531 s each on 16 vCPUs (AMD EPYC).", "PBEsol permittivity and Born charges by perturbation theory in VASP, 3 runs (26 atoms): 995 to 2,307 s each on 16 vCPUs (AMD EPYC).", "r²SCAN+rVV10 forces on displaced atoms in VASP, 12 runs (26 atoms): 696 to 1,409 s each on 16 vCPUs (AMD EPYC, Intel Xeon).", "r²SCAN+rVV10 relaxation under constant forces in VASP, 4 runs (26 atoms): 902 to 2,008 s each on 16 vCPUs (AMD EPYC).", "r²SCAN+rVV10 levels on a fine mesh in VASP (26 atoms): 574 s on 16 vCPUs (AMD EPYC).", "PBEsol relaxation under constant forces in VASP, 2 runs (26 atoms): 359 to 688 s each on 16 vCPUs (AMD EPYC).", "PBEsol levels on a fine mesh in VASP, 3 runs (26 atoms): 206 to 418 s each on 16 vCPUs (AMD EPYC, Intel Xeon).", "LDA relaxation in VASP, 2 runs (26 atoms): 271 to 397 s each on 16 vCPUs (AMD EPYC).", "LDA forces on displaced atoms in VASP, 6 runs (26 atoms): 197 to 684 s each on 16 vCPUs (AMD EPYC, Intel Xeon).", "LDA permittivity and Born charges by perturbation theory in VASP (26 atoms): 1,486 s on 16 vCPUs (AMD EPYC).", "LDA relaxation under constant forces in VASP, 2 runs (26 atoms): 358 to 395 s each on 16 vCPUs (AMD EPYC).", "LDA levels on a fine mesh in VASP (26 atoms): 377 s on 16 vCPUs (AMD EPYC).", "HSE06 single point in VASP, 2 runs (26 atoms): 702 to 1,004 s each on 32 vCPUs (AMD EPYC).", "dielectric-dependent hybrid single point in VASP (26 atoms): 759 s on 32 vCPUs (AMD EPYC)."]}